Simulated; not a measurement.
{"formula": "Mg8IrIn2", "space_group": "Immm", "property": "orbital make-up of the electronic states", "method": {"name": "r²SCAN, with Löwdin's projections of the states", "program": "our DFT code", "known_error": "In our tests on 61 crystals, our DFT code and VASP agreed within 0.05 eV on a centre and 1 point on a share nine times in ten, but another choice of orbitals often changes a share by 10 to 60% of itself, and typically moves a centre by 0.1 eV, or by 0.3 for an early metal's d and 0.7 for a metal's p."}, "notes": ["Our DFT code projects the states on free atoms' orbitals, made orthogonal by Löwdin's method, and our own script averages over energy, so counts and shares are approximate.", "A shell's centre is the mean energy of the middle 80% of its filled states, over all its element's atoms, and its marks are the means around their 10% and 90% points. Its count includes its share of the bonds, so a formally empty shell has one too.", "Energies are from the Fermi level, and states are counted down to −12 eV, or −17 for In 5s and In 5p. A shell may have gaps between its marks, so its centre is a mean and needn't be a level. Weight in a distant band can pull a mark far out, and the centre too.", "Densities of states are of both spins, and are converged to about 5%, except beside narrow peaks and in dips. Those at the Fermi level are averaged over about 0.1 eV, so beside a steep edge they take in its tail.", "These states are calculated without spin–orbit coupling, which would split In 5p and Ir 5d."], "caution": "Some of these results are doubtful; see the notes after them.", "structure": {"cell": {"a": 4.729, "b": 6.862, "c": 14.25}, "sites": [["Mg", "4g", 0, 0.228, 0], ["Mg", "4i", 0, 0, 0.176], ["Mg", "8l", 0, 0.2399, 0.3658], ["Ir", "2b", 0, 0.5, 0.5], ["In", "4j", 0.5, 0, 0.319]], "relaxed_in": "r²SCAN", "starting_structure": "a calculated one from the Alexandria database"}, "values": {"filled_shells": {"Ir 5d": {"electrons_per_atom": 8.8, "centre_eV": -2.27, "lower_mark_eV": -3.2, "upper_mark_eV": -1.2}, "In 5s": {"electrons_per_atom": 1.7, "centre_eV": -5.77, "lower_mark_eV": -7.7, "upper_mark_eV": -2.2}, "In 5p": {"electrons_per_atom": 3.8, "centre_eV": -2.35, "lower_mark_eV": -4.8, "upper_mark_eV": -0.5}}, "states_at_the_fermi_level_per_eV_per_atom": 0.3, "mean_states_per_eV_per_atom_in_ranges_from_the_fermi_level": {"−1.5 to 0 eV": 0.4, "−0.3 to 0 eV": 0.32, "0 to 0.3 eV": 0.29, "0 to 1.5 eV": 0.29}, "shares_at_the_fermi_level_percent": {"In 5p": 42, "Ir 5d": 7, "In 5s": 2, "the rest": 48}, "states_at_the_fermi_level_per_eV_per_atom_of_its_element": {"Ir 5d": 0.23, "In 5s": 0.04, "In 5p": 0.71}}, "ground_state": {"method": "r²SCAN", "program": "our DFT code", "energy_above_hull_meV_per_atom": 12, "magnetic_order": "none"}, "notes_on_the_results": {"notes": ["Within 1.5 eV of the Fermi level the density of states, per eV and atom and averaged over about 0.1 eV, is highest (0.56) at the lower end of that range. Within 1.5 eV of the Fermi level it is lowest (0.27) at +0.75 eV.", "The rest of the states lies in shells that aren't named, such as most elements' outer s, or in no orbital, as between the atoms. At the Fermi level it is so large that the named shells are a poor description. Most metals' empty p shells aren't projected on, so their neighbours' counts and shares take in part of that weight."]}, "run_times": {"this_property": ["Our DFT code, r²SCAN single point with density of states (11 atoms, 8×8×8 k-mesh, 15×15×15 k-mesh for the density of states): 45 s on 16 vCPUs (AMD EPYC)."]}}